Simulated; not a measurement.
{"formula": "TlBiTe2", "space_group": "R-3m", "property": "refractive index and optical absorption", "method": {"name": "r²SCAN+rVV10 by independent particles, moved to HSE06's gap, without excitons, local fields, phonons or spin–orbit coupling", "program": "dft", "known_error": "In our test on PbTe, whose gap spin–orbit coupling nearly closes, this method falsely made it a solar cell of 28% efficiency."}, "notes": ["If p, d or f levels of Tl, Bi and Te form a band edge, spin–orbit coupling mixes them, which can brighten a weak or forbidden transition, though not one that parity forbids.", "The onsets share the error of HSE06's gap. In our tests on 56 compounds of Tl, Pb or Bi, HSE06 without spin–orbit coupling missed the measured gap by 0.5 eV on average, and was usually too wide.", "The remaining notes are on the crystal's structure and ground state.", "Without spin–orbit coupling, the gap in r²SCAN+rVV10 of a compound of Pb, Bi or Po can be far wider than the real one, as it is in PbTe and Bi₂Te₃.", "With spin–orbit coupling a gap in r²SCAN+rVV10 is usually too narrow, so it needn't be nearer the real one than the gap without."], "caution": "Some of these results are doubtful; see the notes after them.", "structure": {"cell": {"a": 4.522, "c": 23.504}, "sites": [["Tl", "3a", 0, 0, 0], ["Bi", "3b", 0, 0, 0.5], ["Te", "6c", 0, 0, 0.242]], "relaxed_in": "r²SCAN+rVV10", "starting_structure": "a calculated one from the Materials Project"}, "values": {"refractive_index_at_long_wavelengths": 4.82, "electronic_permittivity": 23.2, "refractive_index_at_589_nm": 7.83, "refractive_index_at_589_nm_by_polarisation": {"across c": 7.9, "along c": 7.69}, "birefringence_at_long_wavelengths": 0.002, "birefringence_at_589_nm": 0.21, "abbe_number": null, "onset_of_direct_absorption_at_1_per_μm_eV": 1.07, "onset_above_band_gap_eV": 0.41, "onset_of_direct_absorption_at_10_per_μm_eV": 1.48, "direct_absorption_at_589_nm_per_μm": 77, "efficiency_of_an_ideal_solar_cell_0.5_μm_thick_by_direct_absorption_percent": 17.4}, "ground_state": {"method": "r²SCAN+rVV10", "program": "dft", "energy_above_hull_meV_per_atom": 0, "magnetic_order": "none"}, "notes_on_the_results": {"notes": ["Spin–orbit coupling takes much of HSE06's gap, so this spectrum, which lacks it, may be far from the real one.", "Every transition is moved up by 0.12 eV, which makes the least direct gap 0.67 eV, as in HSE06. That is also its band gap.", "The transition across r²SCAN+rVV10's least direct gap, at Γ, is weak: its Kane energy 2|p|²/m is 0.86 eV, as a mean over polarisations (0.00 across c and 2.6 along c). The first transition at that point whose mean Kane energy is 1 eV or more lies 0.63 eV higher.", "Direct absorption that is under 1 per μm, but can still matter in a thick piece, begins at the least direct gap of 0.67 eV.", "Up to 8 eV, the mean ε₂, smoothed, has peaks of 71 at 2.3 eV, 3.0 at 5.8 eV and 5.0 at 7.1 eV.", "Light of 589 nm lies above the direct gap, so the index there is the real part of a complex one, which we haven't tested and which can change fast with the wavelength. The mean index doesn't rise from 656 nm to 486, where it is 7.28 and 4.02, so it has no Abbe number.", "Sunlight (AM1.5G) offers 61.1 mA/cm² above the band gap of 0.67 eV, of which a film 500 nm thick on a mirror, with no reflection at its front, absorbs 48.7. With only the radiative loss of a perfect absorber with that gap, a film's efficiency would be 17.4%.", "Spin–orbit coupling, which is left out, leaves little or no band gap, and may move the onsets too. A solar cell's efficiency could be far from this one."]}, "run_times": {"this_property": ["HSE06 single point with band energies (4 atoms, 108 k-points, bands at 2 k-points): 9 s on 16 vCPUs (AMD EPYC).", "r²SCAN+rVV10 single point with independent-particle optics, 2 runs (4 atoms, 256 k-points): 19 s (1 k-point for the optics, 8 empty bands) and 15 min (25 empty bands) on 4 vCPUs (AMD EPYC).", "Together these used 65 vCPU-minutes."]}}